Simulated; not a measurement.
{"formula": "SiTe2", "space_group": "P-3m1", "property": "vacancy", "of": {"defect": "Si vacancy", "ends_as": "Te on Si's site beside a vacancy of Te", "charge": 0}, "method": {"name": "r²SCAN+rVV10 supercell, relaxed in a fixed cell", "program": "dft", "known_error": "In 25 pure metals the vacancy's energy was 0.3 eV from the measured one on average and up to 1.1 eV off; no alloy or metallic compound was checked, and of magnetic compounds only two oxides, whose O vacancies were 0.3 and 0.9 eV too high."}, "notes": ["It is in a supercell of 54 atoms that repeats every 11.4 Å.", "Its cell was run without spin, so no moment was looked for.", "In the compound the chemical potential of Si is at most its element's, and wherever it is lower, the vacancy costs less by as much.", "The values leave out spin–orbit coupling.", "The remaining notes are on the crystal's structure and ground state.", "A real form can lie above another if it is made at high pressure or temperature. DFT can also misrank two forms, as r²SCAN puts rutile above anatase, and hcp Co above bcc."], "structure": {"cell": {"a": 3.788, "c": 6.74}, "sites": [["Si", "1a", 0, 0, 0], ["Te", "2d", "1/3", "2/3", 0.2386]], "relaxed_in": "r²SCAN+rVV10", "starting_structure": "a calculated one from the Materials Project"}, "values": {"formation_energy_with_its_atom_put_in_its_element_eV": 0.87, "the_same_with_no_atom_moved_eV": 1.56, "element_as": "Si (space group Fd-3m)", "change_of_net_moment_muB": null}, "ground_state": {"method": "r²SCAN+rVV10", "program": "dft", "energy_above_hull_meV_per_atom": 121, "magnetic_order": "none"}, "notes_on_the_results": {"notes": ["Relaxing moves the nearest atoms: 6 Te by between 2.31 Å inwards and 0.30 Å outwards. One Te atom moves into the empty site and leaves its own, so the defect is an antisite beside a vacancy of Te. The distances that shorten by 0.4 Å or more, to under 3.6 Å, are 2 Te–Te from 3.79 to 2.90 Å, 2 Te–Te from 3.89 to 3.01 Å and 1 Te–Te from 5.43 to 3.05 Å.", "The final run's finer k-points lowered the vacancy's energy by 0.13 eV, which is included. A learned potential (PET-OMat) gave DFT its first guess. It also pushed the atoms around this vacancy to look for other minima, and the lowest that it reached in that way led DFT to the form that counts. Such a search can miss a still lower one. Also relaxed: the same site from its first guess, 0.49 eV higher (its largest move is Te's 0.08 Å). That comparison is only on the relaxation's coarser k-points.", "The remaining notes are on the crystal's structure and ground state.", "The crystal lies 121 meV per atom above another structure of this formula, one built by analogy with a form of SiS₂, in space group P2_1/c, whose strongest bonds, judged by their lengths, form a three-dimensional network."]}, "run_times": {"this_property": ["The learned potential PET-OMat, relaxations of a supercell with a vacancy (53 atoms, 1 defect position): 29 s on 16 vCPUs (AMD EPYC).", "r²SCAN+rVV10 relaxation in a fixed cell, 3 runs (18 k-points): from 45 s (53 atoms, 5 steps) to 92 s (53 atoms, 6 steps) on 16 vCPUs (AMD EPYC), summing to 3.7 min.", "r²SCAN+rVV10 single point, 2 runs (3 atoms): 4 s (324 k-points) and 8 s (2,250 k-points) on 4 vCPUs (AMD EPYC).", "r²SCAN+rVV10 single point, 2 runs (53 atoms): 30 s (18 k-points) and 2.8 min (5×5×5 k-mesh) on 16 vCPUs (AMD EPYC).", "Together these used 2.0 vCPU-hours.", "Its runs, timed or not, include those on the perfect crystal, but not any shared ones behind its element's energy."]}}